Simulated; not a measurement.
{"property": "adsorption energy", "adsorbate": "CF4", "adsorbate_name": "carbon tetrafluoride", "adsorbate_formula": "CF4", "surface": "TiN(111), with a full layer of O in the places of the next N, and H on one O in three", "series": ["Adsorption of the fluorocarbons on TiN(111), with a full layer of O in the places of the next N, and H on one O in three, changing the carbon frame", "Adsorption of the compounds MF4 on TiN(111), with a full layer of O in the places of the next N, and H on one O in three, changing the central atom M", "Adsorption of CF4 on the metals, nitrides and oxides that meet in selective deposition, changing the surface", "Adsorption of CF4 on TiN(111), changing how the surface is ended"], "definition": "The energy of the slab with one adsorbate, less those of the relaxed clean slab and the free adsorbate, so that a negative one means binding. It has no zero-point, thermal or spin–orbit term.", "method": "Plane-wave PAW DFT, with a dipole correction and Gaussian smearing of 0.2 eV, extrapolated to none. r²SCAN+rVV10 relaxed the slabs at a cutoff of 570 eV with a shifted 2×2 mesh, and their energies are single points with a shifted 3×3 mesh. rev-vdW-DF2 and vdW-DF2 each relaxed the lowest structure and its references again, with no search of its own (so a looser form may be lower in it) and with the slab scaled to its own lattice, at 510 eV (570 for vdW-DF2). The free adsorbate is in a box, at Γ with 0.01 eV of smearing. The DFT code's cutoffs are the middle of a smooth edge, and its single points have its search for lower electronic states. The slab's runs have no spin.", "slab": "The slab was cut from the bulk crystal, with 7 atomic layers, of which 4 are Ti. The lowest 3 are held at the bulk's places. A held layer of O covers its back. Its cell has 48 Ti, 36 N, 24 O and 4 H, and one adsorbate on one side, which is 1.08 per nm².", "search": "The learned potential PET-MAD with D3 and another learned potential proposed poses from 208 starts and 48 further moves. DFT took a few steps in 10 trials, and went on to relax 4. The search was for the whole molecule, and didn't look for its reactions, whose products may lie much lower. Starts were put in contact, so a barrier may lie between the gas and a structure here.", "known_errors": "This sort of face wasn't checked against measurements. On others r²SCAN+rVV10 mostly bound small adsorbates too strongly, with mean errors of 23% for atoms, radicals and CO on bare metals, 31% for other molecules there and 41% on bare conducting compounds. Against the RPA on its own structures, on Cu, Ru, Mo and TiN, r²SCAN+rVV10 bound molecules more strongly by 0.42 eV on average (44%, in 38 cases), and atoms and radicals by 0.45 eV (12%, in 17). rev-vdW-DF2 did so by 21% and 13%. In 70 random cases, two searches that were at least as thorough as this one differed by over 0.05 eV in five (by up to 1.2 eV, or about 50%), and in a sixth only one of them found a minimum with the molecule whole. So a lower structure is missed in a few per cent or more. In 25 cases, 1.3 to 2 times the area moved the energy by 0.02 eV on average (1%), and 0.19 at most. On ten metallic faces two more held layers moved CO's and O's energies by 0.06 eV on average (2%), and by 0.13 at most.", "notes": ["The full, ordered layer is an idealised ending."], "adsorption_energy_eV": {"r²SCAN+rVV10": -0.29, "rev-vdW-DF2": -0.21, "vdW-DF2": -0.26}, "agreement": "The 3 functionals agree on the sign. They span 0.08 eV, or 28% of r²SCAN+rVV10's value.", "in_r²SCAN+rVV10": {"geometry": {"about": "A bond here is a distance within 0.4 Å of the sum of two covalent radii, or 0.3 Å with H.", "binding": "No atom of it is within bonding distance of the surface, and it has no ordinary hydrogen bond.", "pair_that_comes_nearest_to_a_bond_ang": {"adsorbate F to surface Ti": 3.71}, "height_of_its_lowest_F_over_the_outermost_O_ang": 2.62, "its_most_changed_bonds_free_and_adsorbed_ang": {"C–F": [[1.324, 1.326], [1.324, 1.323], [1.324, 1.323], [1.324, 1.324]]}, "largest_move_in_the_slab_but_for_H_ang": {"O": 0.01}, "shortest_distance_to_its_periodic_images_ang": 8.34}, "parts_of_the_energy_eV": {"straining_the_slab": 0.0, "straining_the_adsorbate": 0.0, "joining_the_two_in_those_shapes": -0.29}, "rVV10's_term_within_the_whole_eV": -0.18, "bader_charges_e": {"net_on_the_adsorbate's_atoms": -0.02}, "dipole_of_the_free_adsorbate_debye": 0.0, "work_function_clean_and_covered_eV": [3.53, 3.55], "d_band_centre_of_the_clean_site_from_the_fermi_level_eV": {"Ti": 0.75}, "vibrations": {"about": "Harmonic and unscaled. The slab is fixed. Modes against the surface are rough, and those under 100 cm⁻¹ aren't listed.", "free_per_cm": [1242, 1238, 1238, 901, 623, 623, 623, 429, 429], "adsorbed_per_cm": [1229, 1229, 1226, 900, 623, 623, 616, 429, 429], "change_of_zero_point_energy_on_adsorption_eV": 0.01}, "structure": {"about": "In Å, from the slab's nearest atom, with z along the outward normal.", "cell_ang": [[10.347, 0.0, 0.0], [-5.174, 8.961, 0.0], [0.0, 0.0, 27.0]], "adsorbate": ["C -2.57 -1.49 2.01", "F -2.57 -1.49 3.34", "F -2.15 -2.67 1.58", "F -3.80 -1.26 1.58", "F -1.76 -0.53 1.58"], "nearest_atoms_of_the_slab": ["H 0.00 0.00 0.00", "H -2.57 -4.47 0.00", "H -5.15 0.00 0.00", "O -2.57 -1.48 -1.08", "O -2.57 -4.47 -0.96", "O 0.01 0.01 -0.96", "O -5.16 0.01 -0.96", "O 0.01 -2.98 -1.07", "O -5.16 -2.98 -1.07", "O -2.57 1.50 -1.07", "Ti -1.67 -2.90 -2.09", "Ti -4.26 -1.55 -2.10", "Ti -1.79 0.01 -2.10"]}}, "as_the_other_functionals_relaxed_it": {"rev-vdW-DF2": {"lattice_longer_by_percent": 0.1, "distance_from_its_F_to_H_ang": 2.52}, "vdW-DF2": {"lattice_longer_by_percent": 2.5, "distance_from_its_F_to_H_ang": 2.52}}, "orbital_levels_from_the_vacuum_eV": {"about": "An empty level within 1.2 eV of the vacuum is left out.", "r²SCAN+rVV10": {"free_adsorbate": {"highest_filled": -10.92}}}, "runs_below": "They are those on the slab with its adsorbate, and any that ran out of memory. The references' had like inputs, and are left out with their warnings. The first steps were stopped after six on purpose, which the DFT code can call a failure.", "run_times": ["relaxations with a learned potential, and not DFT (117 atoms): 20 s on one shared H100.", "search for poses with the learned potential PET-MAD-S 1.6.0 and D3 (117 atoms): 1,183 s on 16 vCPUs (AMD EPYC).", "r²SCAN+rVV10 first steps from several poses in the DFT code, 3 runs (117 atoms): 411 to 1,743 s each on 8 vCPUs (AMD EPYC, Intel Xeon).", "r²SCAN+rVV10 relaxation, 4 runs (117 atoms): 80 to 373 s each on 8 vCPUs (AMD EPYC, Intel Xeon).", "r²SCAN+rVV10 forces at displaced structures, for vibrations, in the DFT code (117 atoms): 4,148 s on 8 vCPUs (Intel Xeon).", "run in the DFT code that needed more memory: 992 s on 8 vCPUs (Intel Xeon).", "r²SCAN+rVV10 single point (117 atoms): 333 s on 16 vCPUs (AMD EPYC).", "r²SCAN+rVV10 single point (117 atoms): 331 s on 8 vCPUs (AMD EPYC).", "rev-vdW-DF2 relaxation (117 atoms): 234 s on 8 vCPUs (AMD EPYC).", "rev-vdW-DF2 single point (117 atoms): 99 s on 8 vCPUs (AMD EPYC).", "vdW-DF2 relaxation (117 atoms): 187 s on 8 vCPUs (AMD EPYC).", "vdW-DF2 single point (117 atoms): 111 s on 8 vCPUs (AMD EPYC)."]}